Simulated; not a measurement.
{"formula": "MgIn2F4", "space_group": "C2/c", "property": "spin–orbit splittings at the band edges", "method": {"name": "r²SCAN with spin–orbit coupling", "program": "dft", "known_error": "In our tests on 11 semiconductors with no atom heavier than tellurium, r²SCAN's split-off energies were typically 5% under the measured ones (in Carrier and Wei, arXiv:cond-mat/0403409), while its gaps are usually too narrow, and its spin splittings have had only one test against measurement (Sakano et al., arXiv:1205.3005)."}, "notes": ["The bands, and so the gap, were made self-consistent with spin–orbit coupling, with no atom moved.", "The crystal has an inversion, which with time reversal keeps every level twofold, so no band's spins are split.", "Coordinates of k are in the reciprocal axes of the conventional cell.", "The remaining notes are on the crystal's structure and ground state.", "The gap of a halide in r²SCAN is typically 25 to 35% too narrow, by our tests."], "values": {"r²SCAN_gap_without_the_coupling_eV": 1.51, "r²SCAN_gap_with_the_coupling_eV": 1.49, "valence_top_at": "zone-boundary point k = (1, 0, 0)", "conduction_bottom_at": "near k = (0.02, 0.56, −0.29)", "valence_spin_splitting_meV": 0, "valence_spin_splitting_coefficient_α_eV_Å": 0, "conduction_spin_splitting_meV": 0, "conduction_spin_splitting_coefficient_α_eV_Å": 0}, "structure": {"cell": {"a": 10.373, "b": 8.504, "c": 5.287, "beta": 93.5}, "sites": [["Mg", "4e", 0, 0.0866, 0.25], ["In", "8f", 0.1584, 0.3557, 0.7373], ["F", "8f", 0.0975, 0.0869, 0.5864], ["F", "8f", 0.1333, 0.2325, 0.1263]], "relaxed_in": "r²SCAN", "starting_structure": "a calculated one from the Alexandria database"}, "ground_state": {"method": "r²SCAN", "program": "dft", "energy_above_hull_meV_per_atom": 63, "magnetic_order": "none"}, "notes_on_the_results": {"notes": ["Without the coupling, neither edge is a threefold level that lies clear of the other bands, so no split-off energy is given.", "The remaining notes are on the crystal's structure and ground state.", "The crystal's relaxation began in space group P-1 with 14 atoms in the primitive cell, and ended within 0.03 Å of the higher symmetry of space group C2/c."]}, "run_times": {"this_property": ["r²SCAN+SOC single point with band energies (14 atoms, 48 k-points, with a search for the band edges over many further k-points): 27 s on 16 vCPUs (AMD EPYC)."]}}